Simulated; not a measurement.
{"material": "amorphous Ge₂₆Se₅₀Te₂₄", "nominal_atomic_percent": {"Ge": 26.0, "Se": 50.0, "Te": 24.0}, "how_its_cells_were_made": "A learned potential (a NEP) cooled 6 melts of about 100 atoms (starting temperature 1200 K) at 0.7 K/ps, under 0.3 GPa, and another, PET-MAD, annealed them. VASP, in r²SCAN+rVV10 without spin, then relaxed each glass's atoms and volume at 0 K. The melts were cooled under a load, which was chosen to bring six trial glasses near their measured densities. So fast a quench leaves more disorder than a real glass has, and the composition may really crystallise or unmix.", "cell": "Number 5 of 6. One cell's values scatter about the glass's.", "atoms_in_the_cell": {"Ge": 26, "Se": 50, "Te": 24}, "structure": {"method": "A learned potential's quench, last relaxed in r²SCAN+rVV10 by our DFT code.", "cubic_cell_side_angstrom": 14.613, "positions_angstrom": {"Ge": [[14.6, 4.21, 6.07], [8.08, 11.0, 3.46], [5.33, 9.85, 5.48], [12.69, 6.44, 3.23], [10.37, 6.64, 0.09], [1.2, 8.26, 2.82], [14.34, 1.52, 13.85], [13.14, 9.2, 10.01], [11.5, 9.85, 4.06], [9.05, 1.75, 6.97], [2.89, 10.18, 0.21], [8.02, 11.85, 10.89], [14.08, 5.55, 9.91], [4.64, 12.01, 2.7], [6.59, 5.1, 2.42], [11.26, 3.16, 13.24], [3.53, 3.17, 6.72], [4.12, 6.41, 4.77], [11.49, 14.04, 0.25], [9.71, 9.24, 9.05], [11.6, 3.08, 8.17], [10.48, 9.64, 12.44], [2.68, 10.34, 11.75], [8.84, 0.4, 12.63], [10.74, 13.39, 4.5], [6.16, 8.96, 8.97]], "Se": [[13.66, 7.39, 11.39], [13.01, 4.33, 4.29], [7.76, 4.23, 4.27], [11.8, 8.74, 8.08], [11.85, 5.45, 13.3], [6.41, 10.7, 1.77], [8.83, 0.02, 5.31], [7.43, 14.15, 10.91], [14.32, 6.9, 1.57], [11.46, 11.53, 5.81], [2.88, 12.36, 1.18], [13.14, 2.37, 11.98], [5.58, 14.11, 3.3], [8.65, 11.05, 13.03], [1.98, 3.52, 4.9], [10.52, 5.89, 2.36], [1.52, 4.68, 10.93], [12.32, 0.47, 3.9], [9.61, 7.96, 11.04], [9.62, 12.6, 2.55], [9.61, 11.61, 9.16], [5.18, 1.45, 6.18], [6.91, 7.32, 1.53], [9.34, 8.99, 3.5], [4.24, 4.9, 2.93], [12.9, 10.57, 2.25], [2.41, 8.53, 10.23], [4.29, 9.23, 7.51], [12.57, 7.96, 5.05], [3.47, 10.86, 4.43], [12.33, 10.85, 11.52], [0.97, 10.2, 13.44], [7.35, 3.66, 0.72], [5.97, 11.14, 9.89], [6.05, 7.83, 4.46], [1.95, 7.46, 4.96], [10.98, 14.12, 12.45], [6.8, 1.9, 7.86], [10.11, 3.82, 6.48], [10.38, 1.12, 8.85], [7.04, 11.52, 5.56], [13.91, 13.87, 14.44], [3.14, 8.2, 1.47], [5.72, 7.48, 10.77], [2.03, 1.81, 13.25], [11.31, 8.83, 14.5], [13.93, 2.95, 1.08], [11.8, 4.74, 9.84], [0.34, 10.45, 3.34], [8.03, 8.28, 7.67]], "Te": [[2.73, 12.78, 10.69], [0.35, 6.32, 7.56], [8.92, 2.97, 12.17], [2.47, 3.81, 0.11], [1.62, 0.13, 5.33], [7.76, 14.45, 0.36], [14.6, 14.14, 3.22], [13.75, 2.04, 7.2], [5.37, 3.71, 11.64], [6.93, 5.31, 10.04], [8.03, 2.09, 2.69], [0.21, 13.69, 10.74], [4.21, 1.05, 1.84], [4.85, 10.03, 13.15], [0.75, 9.92, 8.87], [1.45, 12.43, 6.78], [13.78, 12.89, 8.21], [1.76, 6.02, 13.06], [7.88, 6.68, 13.9], [5.23, 0.41, 13.96], [4.44, 1.6, 10.14], [4.68, 5.44, 7.13], [2.14, 2.18, 8.74], [11.44, 2.2, 1.07]]}}, "density": {"method": "The volume that VASP's r²SCAN+rVV10 gave after the learned potential's quench.", "known_error": "It was about 4% under the measured density in 32 chalcogenide glasses and films.", "g_per_cm3": 4.74}, "thermal_conductivity": {"method": "Calculated by the harmonic theory of Allen and Feldman, in r²SCAN+rVV10 without spin, by our plane-wave PAW DFT code. That relaxed the cell's atoms again at its volume, to 0.003 eV/Å, and found its force constants by perturbation theory, at 300 eV and Γ. They were interpolated to 4×4×4 wavevectors, with the long-ranged forces of the Born charges. A mode's diffusivity sums its couplings to the others by the heat flux, and we gave that sum's delta function a Gaussian's standard deviation of 0.36 meV, which is four spacings of the lower half of the modes. The modes have Bose–Einstein statistics, and the structure is frozen at every temperature. Anharmonicity, the long free paths of sound waves, any electrons' heat and a film's interfaces are left out.", "known_error": "It usually reads low, and it failed its check on changes. For about 35 chalcogenide glasses and films at room temperature, it gave a median of about 0.75 of the measured value, and 0.6 to 1.15 for eight in ten. Most bulk selenides read about 0.7, as did Ge₂Sb₂Te₅, the best-measured film, while one laboratory's films and two Te-rich glasses mostly read high. It followed the changes among bulk Ge–Ga–Se glasses, but among like tellurides it did worse than assuming none. Other temperatures are unchecked, and many such glasses soften or crystallise below 600 K.", "at_300_k_w_per_m_k": 0.142, "along_x_y_and_z_at_300_k_w_per_m_k": [0.161, 0.131, 0.134], "by_temperature_w_per_m_k": {"100 K": 0.128, "150 K": 0.136, "200 K": 0.139, "250 K": 0.141, "300 K": 0.142, "400 K": 0.143, "500 K": 0.143, "600 K": 0.144}}, "dielectric_response": {"method": "Perturbation theory in r²SCAN+rVV10 by our DFT code, on one shifted k-point, with the ions' part from the harmonic modes at Γ. One soft mode can dominate that part in a cell.", "known_error": "These weren't checked against measurements, and defect levels in a quenched cell's gap can inflate them. In 99 chalcogenide cells the electronic constant was a median 6% above that of a method in VASP, and the static one 9%. In this cell, the program warned that the k-points may be too few for this response.", "electronic_dielectric_constant": 8.65, "static_dielectric_constant": 11.8, "mean_born_charges_e": {"Ge": 2.5, "Se": -1.26, "Te": -0.08}}, "run_times": ["r²SCAN+rVV10 relaxation, perturbation theory with a field and Allen–Feldman sums in our DFT code (100 atoms): 1,141 s on 16 vCPUs (AMD EPYC)."]}